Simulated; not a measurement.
{"property": "core-level binding energies and their shifts (XPS)", "surface": "bare Pt(111)", "species": "Hf(NMe2)4 (tetrakis(dimethylamido)hafnium), adsorbed whole. Its Hf is bonded to 2 Pt of the surface; 2 of its N are each bonded to 1 Pt of the surface.", "structure_from": "r²SCAN+rVV10 in our DFT code relaxed it, after a search with a learned potential. It's the lowest structure found in which the adsorbate stays whole, and its reactions, which may lead lower, weren't searched for. In that functional it lies at -4.27 eV from the clean slab and the free adsorbate.", "series": ["Core levels after adsorption of compounds of Hf on bare Pt(111), changing the ligands", "Core levels after adsorption of the compounds M(NMe2)4 on bare Pt(111), changing the central atom M", "Core levels after adsorption of Hf(NMe2)4 on the close-packed faces of bare metals, changing the metal"], "slab": "The slab was cut from the bulk crystal, with 4 atomic layers. The lowest 2 are held at the bulk's places. Here its cell has 64 Pt, Hf, 8 C, 4 N and 24 H in all, on 1.07 nm², which makes 0.94 of the added species per nm².", "definition": "A binding energy is the energy that takes one electron out of that atom's core shell, with the other electrons relaxed and the nuclei held, as in the main line of an X-ray photoelectron spectrum (XPS). It counts from the Fermi level. For a shift from a gas, the clean face's work function is added. A shift is this line less the other, so that a positive one is a higher binding energy. Its initial-state part is the change in the depth of the shell's Kohn–Sham level without a hole, and its final-state part is the rest, which is negative where the hole is better screened. Satellites, multiplets and vibrations are left out.", "method": "Plane-wave PAW DFT in VASP 6.6.1, in r²SCAN, RPBE and PBEsol, all on that one structure, with a cutoff of 450 eV, real-space projectors, Gaussian smearing of 0.15 eV, a Γ-centred 3×3 mesh, and the Coulomb kernel cut off across the vacuum. The PAW files are Pt, Hf_sv_GW, C, N_GW and H. Each energy is the difference of two self-consistent total energies, with and without the hole (ΔSCF). The hole is spherical and has no spin, and the rest of the core is frozen. The runs have no spin. The electron goes to the Fermi level. Our own classical correction, for a charge and its mirror image with the calculated dipole, takes out the repulsion of the hole's periodic images. Charges are Bader's, from critic2, and count the hole's own. They're only a rough guide to a shift, since a hole makes its atom's basin swell, and the border between two atoms of one element moves easily. So a species' gain of Bader electrons overstates what the hole draws from the slab, most of all where its atom is bonded to the surface. A bond here is a distance within about 0.4 Å of the sum of two covalent radii.", "scale": "The calculation gives only differences, so each functional is made to match one measured line of each element, which no shift depends on: Hf 4f7/2 at 14.2 eV from the Fermi level in hafnium (as given by the X-Ray Data Booklet); N 1s at 405.52 eV in NH3 gas (as given by Jana and Herbert, 2023); C 1s at 290.84 eV in CH4 gas (as given by Wang and Chong, 2025); Pt 4f7/2 at 71.07 eV from the Fermi level in platinum (as given by NIST Technical Note 1289).", "known_errors": "Our lab check was on faces of metals, clean and with atoms or small molecules. r²SCAN missed 19 measured shifts of the substrate's own top atoms by 0.07 eV on average, or 20% of their mean size (RPBE by 0.06 eV and PBEsol by 0.06 eV), and by 0.1 at most, and had the right sign in 15 of the 15 of 0.2 eV or more. It missed 34 binding energies by 0.20 eV on average, or 0.05% (RPBE by 0.26 eV and PBEsol by 0.27 eV), and by 0.7 at most. In a change of those from one species or surface to another it missed by 0.29 eV, or 23% of the changes' mean size. That met our own marks. It had no case like this one, with such a species on this sort of substrate, so these values' errors may be larger. A transition metal's own line in a compound is less sure: r²SCAN missed 6 measured shifts of Ti, Cr, Fe and Co between gases by 0.45 eV on average, or 18% (HSE06 by 0.30 eV). The scale of Hf is set in a metallic crystal, and carries over to other materials less well. On such scales r²SCAN's binding energies of gases were off from measurements by -0.1 to +0.1 eV for Sn, -1.2 to -0.3 eV for Ti, -1.1 to -0.3 eV for Cr, +0.3 to +0.4 eV for Fe and +0.2 to +0.9 eV for Co (at most 0.3%), and no other element was tested. A distance between such a line and another element's has that error too, and shifts between like compounds should be surer. On the molecules by which we chose the PAW files, r²SCAN's shifts differed on average from those of all-electron PySCF, whose whole core relaxes, by 0.04 eV for Hf (2%; 3 molecules; 0.25 eV in the final-state part alone), 0.04 eV for N (1%; 8 molecules; 0.02 eV in the final-state part alone), 0.05 eV for C (1%; 10 molecules; 0.03 eV in the final-state part alone) and 0.03 eV for Pt (2%; 3 molecules; 0.05 eV in the final-state part alone). In tests on Al, Cu or Ru, a line moved by 0.02 eV on average and 0.07 at most with the holes twice as far apart, at the same coverage (6 holes, in PBEsol); by 0.01 eV on average and 0.02 at most with a finer k-mesh (6 holes, in PBEsol); by 0.04 eV on average and 0.14 at most with a cutoff of 600 eV and exact projectors (6 holes, in r²SCAN). At the top of a tall species the holes' distance moved one by 0.11 eV. No thicker slab of a metal was tested. No shift of a surface species from a free molecule was checked against measurements, and such a one also has the error of the face's vacuum level. The lines are for this coverage, and include the field of the species in the other cells. In three PBEsol tests outside metals, a quarter of the coverage moved a line by 0.14 to 0.37 eV, or 14 to 27% of the species' change to the vacuum level. A line also depends on its structure: bonds 0.02 Å shorter moved one molecule's Hf 4f by 0.22 eV.", "substrate": {"about": "Its own lines are of a hole in a supercell of 64 atoms of the bulk crystal, at the slab's calculated lattice. The scales' crystals have lattices of their own, so even a pure metal's line can differ a little from the one that sets its scale.", "binding_energy_eV": {"Pt 4f7/2": {"r²SCAN": 71.06, "RPBE": 71.06, "PBEsol": 71.06}}, "clean_face's_work_function_eV": {"r²SCAN": 5.79, "RPBE": 5.53, "PBEsol": 5.84}, "work_function_with_the_species_in_r²SCAN_eV": 4.02}, "lines": [{"line": "Hf 4f7/2", "atom": "Hf1", "which_is": "Hf in Hf(NMe2)4, bonded to 4 N, and to 2 Pt of the surface", "atoms_like_it_with_itself": 1, "bond_lengths_ang": {"N": [2.04, 2.04, 2.34, 2.35], "surface Pt": [2.8, 2.8]}, "height_over_the_clean_face's_outermost_heavy_atom_ang": 2.5, "binding_energy_eV": {"r²SCAN": 15.18, "RPBE": 15.07, "PBEsol": 14.92}, "shifts": [{"from": "free Hf(NMe2)4's Hf bonded to 4 N", "eV": {"r²SCAN": 0.77, "RPBE": 0.6, "PBEsol": 0.84}, "initial-state_part_in_r²SCAN_eV": 2.72, "final-state_part_in_r²SCAN_eV": -1.95}], "in_r²SCAN": {"bader_charge_without_and_with_the_hole_e": [2.31, 2.24], "species'_gain_of_bader_electrons_with_the_hole": 0.83, "correction_for_the_hole's_images_already_included_eV": -0.03}}, {"line": "N 1s", "atom": "N2", "which_is": "N in Hf(NMe2)4, bonded to 2 C and Hf, and to Pt of the surface", "atoms_like_it_with_itself": 2, "bond_lengths_ang": {"C": [1.47, 1.47], "Hf": [2.34], "surface Pt": [2.09]}, "height_over_the_clean_face's_outermost_heavy_atom_ang": 2.3, "binding_energy_eV": {"r²SCAN": 397.94, "RPBE": 398.0, "PBEsol": 398.15}, "shifts": [{"from": "free Hf(NMe2)4's N bonded to 2 C and Hf", "eV": {"r²SCAN": 0.76, "RPBE": 0.63, "PBEsol": 0.85}, "initial-state_part_in_r²SCAN_eV": 3.46, "final-state_part_in_r²SCAN_eV": -2.7}], "in_r²SCAN": {"bader_charge_without_and_with_the_hole_e": [-1.09, -1.14], "species'_gain_of_bader_electrons_with_the_hole": 0.71, "correction_for_the_hole's_images_already_included_eV": -0.01}}, {"line": "C 1s", "atom": "C3", "which_is": "C in Hf(NMe2)4, bonded to 3 H and N", "atoms_like_it_with_itself": 8, "bond_lengths_ang": {"H": [1.09, 1.1, 1.1], "N": [1.47]}, "height_over_the_clean_face's_outermost_heavy_atom_ang": 2.8, "binding_energy_eV": {"r²SCAN": 284.58, "RPBE": 284.6, "PBEsol": 284.55}, "shifts": [{"from": "free Hf(NMe2)4's C bonded to 3 H and N (the mean of 8 such atoms, at 290.92 eV in r²SCAN, which lie from 290.85 to 290.98)", "eV": {"r²SCAN": -0.55, "RPBE": -0.71, "PBEsol": -0.5}, "initial-state_part_in_r²SCAN_eV": 1.71, "final-state_part_in_r²SCAN_eV": -2.26}], "in_r²SCAN": {"bader_charge_without_and_with_the_hole_e": [0.33, -0.8], "species'_gain_of_bader_electrons_with_the_hole": 0.56, "range_of_the_like_atoms'_initial-state_shifts_from_this_one_eV": [-0.26, 0.12], "correction_for_the_hole's_images_already_included_eV": -0.02}}, {"line": "N 1s", "atom": "N4", "which_is": "N in Hf(NMe2)4, bonded to 2 C and Hf", "atoms_like_it_with_itself": 2, "bond_lengths_ang": {"C": [1.45, 1.45], "Hf": [2.04]}, "height_over_the_clean_face's_outermost_heavy_atom_ang": 3.7, "binding_energy_eV": {"r²SCAN": 397.36, "RPBE": 397.42, "PBEsol": 397.56}, "shifts": [{"from": "free Hf(NMe2)4's N bonded to 2 C and Hf", "eV": {"r²SCAN": 0.19, "RPBE": 0.05, "PBEsol": 0.27}, "initial-state_part_in_r²SCAN_eV": 1.92, "final-state_part_in_r²SCAN_eV": -1.73}], "in_r²SCAN": {"bader_charge_without_and_with_the_hole_e": [-1.27, -1.18], "species'_gain_of_bader_electrons_with_the_hole": 0.59, "correction_for_the_hole's_images_already_included_eV": -0.09}}, {"line": "Pt 4f7/2", "atom": "Pt5", "which_is": "surface Pt bonded to 9 Pt, and to Hf of the species", "atoms_like_it_with_itself": 2, "bond_lengths_ang": {"Pt": "2.75 to 2.84", "species Hf": [2.8]}, "height_over_the_clean_face's_outermost_heavy_atom_ang": 0.1, "binding_energy_eV": {"r²SCAN": 71.01, "RPBE": 70.97, "PBEsol": 70.96}, "shifts": [{"from": "the substrate's own line", "eV": {"r²SCAN": -0.05, "RPBE": -0.09, "PBEsol": -0.11}, "initial-state_part_in_r²SCAN_eV": -0.36, "final-state_part_in_r²SCAN_eV": 0.31}], "in_r²SCAN": {"bader_charge_without_and_with_the_hole_e": [-0.29, -0.19], "correction_for_the_hole's_images_already_included_eV": 0.0}}, {"line": "Pt 4f7/2", "atom": "Pt6", "which_is": "surface Pt bonded to 9 Pt, and to N of the species", "atoms_like_it_with_itself": 2, "bond_lengths_ang": {"Pt": "2.79 to 2.91", "species N": [2.09]}, "height_over_the_clean_face's_outermost_heavy_atom_ang": 0.2, "binding_energy_eV": {"r²SCAN": 71.6, "RPBE": 71.51, "PBEsol": 71.5}, "shifts": [{"from": "the substrate's own line", "eV": {"r²SCAN": 0.54, "RPBE": 0.45, "PBEsol": 0.43}, "initial-state_part_in_r²SCAN_eV": 0.28, "final-state_part_in_r²SCAN_eV": 0.26}], "in_r²SCAN": {"bader_charge_without_and_with_the_hole_e": [0.14, 0.16], "correction_for_the_hole's_images_already_included_eV": 0.0}}], "agreement_of_the_functionals": {"shifts_whose_sign_they_agree_on": 4, "shifts_whose_sign_they_disagree_on": 0, "other_shifts_within_0.1_eV_of_zero_in_one_or_more": 2, "their_mean_span": "0.18 eV, or 37% of the shifts' mean size"}, "clean_face's_top_atoms'_binding_energies_in_r²SCAN_eV": ["Pt bonded to 9 Pt, 0.0 Å deep: 70.72", "Pt bonded to 12 Pt, 2.3 Å deep: 71.01"], "structure": {"about": "In Å, with z along the outward normal. The atoms with lines are numbered, and the rest of the species and the slab's nearest atoms follow.", "cell_ang": [[11.102, 0.0, 0.0], [-5.551, 9.615, 0.0], [0.0, 0.0, 23.0]], "atoms": ["Hf1 0.00 0.00 0.00", "N2 -2.03 -1.15 -0.17", "C3 -3.20 -0.44 0.36", "N4 0.84 -1.38 1.25", "Pt5 -0.71 1.23 -2.41", "Pt6 -2.08 -1.20 -2.26", "C -2.06 -2.51 0.39", "H -3.21 0.60 0.02", "H -4.13 -0.93 0.03", "H -3.17 -0.47 1.45", "H -3.01 -3.01 0.15", "H -1.96 -2.44 1.49", "H -1.25 -3.12 0.00", "C -1.28 1.02 2.59", "N -0.84 1.38 1.25", "C -1.22 2.75 0.97", "H -2.34 1.25 2.72", "H -1.15 -0.05 2.78", "H -0.73 1.57 3.36", "H -0.93 3.04 -0.04", "H -0.76 3.45 1.68", "H -2.32 2.88 1.04", "C 1.23 -2.75 0.96", "C 1.28 -1.02 2.58", "H 0.93 -3.04 -0.05", "H 0.77 -3.46 1.67", "H 2.32 -2.88 1.03", "H 1.15 0.04 2.78", "H 0.73 -1.58 3.36", "H 2.35 -1.26 2.72", "C 3.20 0.45 0.36", "N 2.03 1.16 -0.17", "C 2.06 2.51 0.39", "H 3.21 -0.59 0.02", "H 4.14 0.93 0.03", "H 3.17 0.47 1.45", "H 1.25 3.12 0.00", "H 1.96 2.44 1.49", "H 3.01 3.02 0.16", "Pt 2.09 1.21 -2.26", "Pt 0.68 3.63 -2.49", "Pt -7.63 -1.23 -2.49", "Pt -0.67 -3.63 -2.49", "Pt -3.48 1.24 -2.49", "Pt -4.87 -1.21 -2.49", "Pt -6.23 1.21 -2.48", "Pt 2.08 -3.61 -2.48", "Pt -2.07 -6.00 -2.48", "Pt -2.09 3.61 -2.48", "Pt -3.48 -3.62 -2.49", "Pt 0.71 -1.23 -2.41", "Pt 0.70 1.98 -4.71", "Pt -0.71 -0.41 -4.69", "Pt -2.07 2.00 -4.76", "Pt -2.08 -2.78 -4.71", "Pt -3.45 -0.41 -4.71"]}, "run_times": ["the ground state of a slab in VASP, in PBEsol and then RPBE and then r²SCAN (101 atoms): 4,947 s on 16 vCPUs (Intel Xeon).", "a core hole of a slab in VASP, in PBEsol and then RPBE and then r²SCAN, 6 runs (101 atoms): 2,040 to 3,998 s each on 16 vCPUs (AMD EPYC, Intel Xeon)."]}